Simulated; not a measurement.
{"formula": "C12H24CaCl2N6O7", "space_group": "C2", "property": "dielectric response", "method": {"name": "r²SCAN perturbation theory for the field, and r²SCAN+rVV10 finite displacements for the vibrations, at 0 K", "program": "dft", "known_error": "In our tests against measurements, in r²SCAN, electronic permittivities of main-group and closed-shell compounds were typically 4% too high (65 crystals), but no tested crystal was molecular or hydrogen-bonded."}, "notes": ["Harmonic stretches of bonds to H lie several per cent above the real ones.", "The indices and the reflectance, at normal incidence, hold well below the gap and above the vibrations, and the polarisability is by Clausius and Mossotti's relation. A single permittivity is a mean over directions, and the single index and the reflectance follow from the mean electronic permittivity. The principal indices are listed lowest first, and the birefringence is their spread.", "Tensors have x along a and y in the plane of a and b, and a Born tensor is that of the atom at its site's listed position, with a row for each direction of the field. An element's sites are numbered in the structure's order.", "The listed frequencies are harmonic, at Γ and transverse, with each degenerate set given once. Stability away from Γ wasn't calculated.", "The remaining notes are on the crystal's structure and ground state.", "The gap in r²SCAN+rVV10 is typically 20 to 30% too narrow, by our tests."], "caution": "Some of these results are doubtful; see the notes after them.", "structure": {"cell": {"a": 20.561, "b": 5.013, "c": 10.651, "beta": 115.81}, "sites": [["Ca", "2a", 0, 0.0121, 0], ["C", "4c", 0.0766, 0.517, 0.9199], ["C", "4c", 0.1001, 0.3854, 0.8168], ["C", "4c", 0.1806, 0.3201, 0.8939], ["C", "4c", 0.2122, 0.1959, 0.8061], ["C", "4c", 0.2255, 0.9084, 0.6684], ["C", "4c", 0.2278, 0.7715, 0.21], ["O", "2b", 0, 0.9851, 0.5], ["O", "4c", 0.064, 0.763, 0.9063], ["O", "4c", 0.0743, 0.3689, 0.0126], ["O", "4c", 0.0872, 0.9511, 0.2351], ["N", "4c", 0.0858, 0.5665, 0.6979], ["N", "4c", 0.1836, 0.9678, 0.7298], ["N", "4c", 0.2205, 0.5866, 0.2977], ["H", "4c", 0.0324, 0.1024, 0.4816], ["H", "4c", 0.0339, 0.6364, 0.6564], ["H", "4c", 0.0692, 0.2021, 0.7764], ["H", "4c", 0.0779, 0.8033, 0.2846], ["H", "4c", 0.0941, 0.1069, 0.2951], ["H", "4c", 0.0928, 0.4735, 0.6183], ["H", "4c", 0.1208, 0.7352, 0.7238], ["H", "4c", 0.1793, 0.5769, 0.3261], ["H", "4c", 0.1856, 0.1873, 0.9791], ["H", "4c", 0.1898, 0.9322, 0.1671], ["H", "4c", 0.2101, 0.5024, 0.9412], ["H", "4c", 0.2182, 0.7405, 0.6002], ["Cl", "4c", 0.0919, 0.4408, 0.4113]], "relaxed_in": "r²SCAN+rVV10", "starting_structure": "a measured one from the Crystallography Open Database"}, "values": {"static_permittivity": null, "electronic_permittivity": 2.55, "ionic_permittivity": null, "refractive_index": 1.6, "principal_refractive_indices": [1.526, 1.616, 1.641], "birefringence": 0.115, "reflectance_below_the_gap": 0.053, "electronic_polarisability_Å3_per_formula_unit": 40.1, "static_permittivity_tensor": null, "electronic_permittivity_tensor": [[2.6, 0, -0.16], [0, 2.61, 0], [-0.16, 0, 2.42]], "born_charges_e": [{"site": "Ca", "mean": 2.57, "tensor": [[2.78, 0, -0.11], [0, 2.68, 0], [-0.25, 0, 2.24]]}, {"site": "C1", "mean": 1.68, "tensor": [[1.02, -0.2, -1.01], [-0.08, 2.57, -0.61], [-0.73, -0.5, 1.45]]}, {"site": "C2", "mean": 0.2, "tensor": [[-0.03, 0.28, 0.15], [0.23, 0.21, -0.39], [0.22, -0.47, 0.42]]}, {"site": "C3", "mean": 0.13, "tensor": [[0.19, -0.16, 0.14], [0.01, 0.18, -0.05], [-0.05, 0.07, 0.01]]}, {"site": "C4", "mean": 0.11, "tensor": [[0.09, 0.11, -0.18], [-0.09, 0.17, 0.32], [-0.17, 0.15, 0.07]]}, {"site": "C5", "mean": 0.24, "tensor": [[0.69, 0.23, -0.05], [0.28, 0.04, -0.05], [-0.08, -0.06, -0.01]]}, {"site": "C6", "mean": -0.05, "tensor": [[0.13, 0.27, -0.29], [-0.07, -0.21, -0.01], [-0.03, -0.12, -0.06]]}, {"site": "O1", "mean": -0.96, "tensor": [[-1.02, 0, -0.07], [0, -0.91, 0], [0.08, 0, -0.96]]}, {"site": "O2", "mean": -1.42, "tensor": [[-1.07, 0.37, 0.3], [0.52, -2.28, -0.05], [0.16, 0.21, -0.9]]}, {"site": "O3", "mean": -1.43, "tensor": [[-1.27, -0.4, 0.51], [-0.54, -1.68, 0.69], [0.61, 0.48, -1.35]]}, {"site": "O4", "mean": -1.15, "tensor": [[-0.91, 0.09, -0.01], [0, -1.43, -0.12], [-0.04, -0.02, -1.11]]}, {"site": "N1", "mean": -0.8, "tensor": [[-0.83, -0.33, 0], [-0.37, -0.8, 0.04], [0.09, 0.01, -0.78]]}, {"site": "N2", "mean": -0.75, "tensor": [[-1.0, -0.31, 0.1], [-0.37, -0.8, 0.03], [0.02, -0.07, -0.44]]}, {"site": "N3", "mean": -0.5, "tensor": [[-1.04, -0.05, 0.39], [0.07, -0.17, -0.07], [0.22, -0.04, -0.29]]}, {"site": "H1", "mean": 0.46, "tensor": [[0.56, 0.19, -0.04], [0.2, 0.42, -0.07], [-0.08, -0.1, 0.41]]}, {"site": "H2", "mean": 0.42, "tensor": [[0.57, 0.03, 0.12], [0.03, 0.35, -0.05], [0.13, -0.01, 0.35]]}, {"site": "H3", "mean": 0.05, "tensor": [[0.07, -0.08, 0.02], [-0.05, 0.07, -0.04], [-0.02, 0, 0.01]]}, {"site": "H4", "mean": 0.54, "tensor": [[0.38, 0.12, -0.01], [0.15, 0.8, -0.27], [-0.03, -0.35, 0.44]]}, {"site": "H5", "mean": 0.6, "tensor": [[0.35, -0.19, -0.12], [-0.16, 0.95, 0.44], [-0.08, 0.43, 0.49]]}, {"site": "H6", "mean": 0.47, "tensor": [[0.37, -0.08, -0.18], [-0.05, 0.23, 0.07], [-0.27, 0.16, 0.81]]}, {"site": "H7", "mean": 0.72, "tensor": [[0.83, 0.7, 0.1], [0.75, 1.13, 0.12], [0.08, 0.12, 0.2]]}, {"site": "H8", "mean": 0.53, "tensor": [[0.9, 0.07, -0.22], [0.11, 0.3, 0.03], [-0.2, 0.02, 0.39]]}, {"site": "H9", "mean": 0.01, "tensor": [[0.03, 0.02, 0.08], [0.02, 0.04, 0.06], [0.09, 0.09, -0.05]]}, {"site": "H10", "mean": 0.19, "tensor": [[0.21, 0.01, 0.02], [0.05, 0.16, 0.11], [0, 0.07, 0.2]]}, {"site": "H11", "mean": 0.03, "tensor": [[-0.02, -0.01, -0.02], [0, -0.05, -0.02], [-0.02, -0.06, 0.14]]}, {"site": "H12", "mean": 0.16, "tensor": [[0.12, 0.04, 0.04], [0.05, 0.15, -0.06], [0.07, -0.04, 0.2]]}, {"site": "Cl", "mean": -1.23, "tensor": [[-1.23, -0.1, 0.26], [-0.08, -1.23, -0.03], [0.24, 0.04, -1.23]]}], "infrared_active_frequencies_cm-1": [22, 55, 55, 62, 69, 69, 72, 76, 78, 84, 88, 93, 102, 107, 114, 126, 130, 132, 135, 143, 144, 146, 151, 170, 173, 180, 180, 198, 203, 205, 225, 226, 240, 283, 288, 291, 303, 305, 343, 345, 347, 374, 382, 391, 421, 425, 454, 462, 486, 488, 502, 513, 548, 551, 619, 623, 625, 632, 647, 651, 666, 669, 681, 682, 723, 725, 746, 752, 802, 804, 820, 821, 836, 844, 866, 868, 927, 929, 949, 950, 953, 956, 1011, 1012, 1089, 1092, 1096, 1097, 1107, 1108, 1134, 1136, 1161, 1163, 1220, 1223, 1254, 1256, 1280, 1281, 1304, 1313, 1336, 1337, 1358, 1362, 1373, 1374, 1428, 1433, 1441, 1451, 1463, 1464, 1514, 1515, 1549, 1554, 1587, 1589, 1608, 1613, 1626, 1634, 1639, 1644, 1662, 1670, 1686, 2658, 2662, 3037, 3038, 3068, 3068, 3101, 3104, 3236, 3237, 3249, 3253, 3268, 3268, 3409, 3411, 3441, 3444, 3486, 3487, 3544, 3546, 3607, 3687], "permittivity_that_each_adds": null, "other_optical_frequencies_cm-1": [], "highest_polar_longitudinal_frequency_cm-1": 3691}, "ground_state": {"method": "r²SCAN+rVV10", "program": "dft", "energy_above_hull_meV_per_atom": 126, "magnetic_order": "none"}, "notes_on_the_results": {"notes": ["The static permittivity is too unsure to count as a result. A polar vibration, at 22 cm⁻¹, is too near zero to tell whether the crystal would distort, since for such a vibration a real frequency under 46 cm⁻¹ can't be told from an imaginary one. As calculated, the static permittivity would be 5.58 along b, and from 4.38 to 5.38 in the plane of a and c, with a mean of 5.11. The polar vibrations' mean frequency, weighted by what each adds and taken over inverse squares, is only roughly 50 cm⁻¹.", "The lowest optical vibration's kinetic energy is 45% O, 25% C and 14% N, and the highest one's 92% H."]}, "run_times": {"this_property": ["r²SCAN+rVV10 finite-difference Γ-point phonons with their ground state (52 atoms, 24 k-points): 25 min on 16 vCPUs (Intel Xeon).", "r²SCAN DFPT permittivity and Born charges with their ground state (52 atoms, 24 k-points, further k-points of its own for the field's response): 36 s on 16 vCPUs (Intel Xeon).", "Together these used 6.9 vCPU-hours."]}}